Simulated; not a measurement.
{"formula": "TiFe6Ge6", "space_group": "P6/mmm", "property": "dilute substitutional solute", "of": {"solute": "Ba"}, "method": {"name": "r²SCAN supercell, relaxed in a fixed cell and corrected for its strain", "program": "dft", "known_error": "In pure non-magnetic metals, plain r²SCAN missed 22 measured heats of solution by 0.13 eV on average and up to 0.5, 32 changes of volume by 0.6 Å³ and up to 3.8, with transition metals' the worst, and 18 bindings with a vacancy by 0.07 eV and up to 0.2, and all three heats at saturation were 0.3 to 0.7 eV too high; no compound was checked; no magnet was checked in this functional."}, "notes": ["One atom of Ba took the place of one of Ti or Ge or Fe in an antiferromagnetic supercell of 52 atoms that repeats every 9.5 Å, and the atoms were relaxed in the fixed cell. Each of five unlike sites was calculated.", "An element's sites are numbered in the order in which the structure lists them.", "The remaining notes are on the crystal's structure and ground state.", "r²SCAN puts the magnetic metals Cr, Fe and Co too low in energy beside many of their compounds, so one that has been made can seem unstable, most of all where that element is among its competing phases.", "r²SCAN can give a metal moments that are too large, or that the real one lacks, and can choose the wrong order."], "caution": "Some of these results are doubtful; see the notes after them.", "values": {"replaces": "Ti", "heat_of_solution_from_its_element_eV": 1.54, "chemical_potential_of_the_replaced_atom_for_that_heat_from_its_element_eV": -1.44, "heat_of_solution_at_saturation_eV": 3.44, "change_of_volume_Å3_per_solute_atom": 20.7}, "structure": {"cell": {"a": 5.024, "c": 8.077}, "sites": [["Ti", "1a", 0, 0, 0], ["Fe", "6i", 0.5, 0, 0.2494], ["Ge", "2c", "1/3", "2/3", 0], ["Ge", "2d", "1/3", "2/3", 0.5], ["Ge", "2e", 0, 0, 0.3308]], "relaxed_in": "r²SCAN", "starting_structure": "a calculated one from the Materials Project"}, "ground_state": {"method": "r²SCAN", "program": "dft", "energy_above_hull_meV_per_atom": 7, "magnetic_order": "antiferromagnetic"}, "notes_on_the_results": {"notes": ["Its heat of solution on Ti is 1.54 eV, counted from bcc Ba (space group Im-3m). That is for the growth of the host that favours the solute most, with a chemical potential, counted from the element at 0 K, of −1.44 eV for Ti, in equilibrium with elemental Ge, solid Fe₃Ge from the Materials Project and solid TiFeGe from our own calculations. The heat would be 3.19 eV on Ge3, 4.41 eV on Ge2, 5.18 eV on Fe and 6.47 eV on Ge1, in the growth that favours each. At saturation the heat on Ti is 3.44 eV, with chemical potentials, counted from the elements at 0 K, of −1.89 eV for Ba and −1.44 eV for Ti, in equilibrium with elemental Ge, solid Fe₃Ge from the Materials Project, solid TiFeGe from our own calculations and solid BaGe₂ from the Materials Project. That heat depends on how stable solid TiFeGe really is, for which only a predicted structure was used. The higher the heat at saturation, the less dissolves.", "With the Ba on Ti, relaxing moves the nearest atoms: 8 Ge by 0.17 Å outwards on average. The Ba stays on the site, and as nearest neighbours has 8 Ge at 2.91 to 3.05 Å and 12 Fe at 3.25 Å. By the cell's stress and the host's bulk modulus, each atom of Ba would swell the crystal by 20.7 Å³, or 152% of a mean atom's volume. For the fixed cell's strain, 0.18 eV has been taken off its energy there. For a large misfit, larger cells changed the heats by up to 0.2 eV in our three tests, and may change them by more. The Ba has next to no moment.", "On Ge3 the Ba would change the volume by +22.4 Å³, ends 0.65 Å off the site, and has 7 Ge at 2.81 to 3.07 Å and 6 Fe at 2.98 Å. On Ge2 it would change the volume by +20.1 Å³, and has 6 Fe at 2.64 Å and 3 Ge at 3.07 Å. On Fe it would change the volume by +37.0 Å³, ends 1.35 Å off the site, and has 6 Ge at 2.79 to 3.22 Å and 5 Fe at 2.91 to 2.98 Å. On Ge1 it would change the volume by +21.0 Å³, and has 6 Fe at 2.56 to 2.67 Å, 3 Ge at 2.99 Å and 3 Ti at 3.09 to 3.12 Å.", "No site between the atoms was calculated. Each cell was relaxed again after the Ba had been pushed 0.3 Å off its place, so that no symmetry could hold it. That gained no more than 0.02 eV. A lower form may still have been missed. Zero-point motion and the entropy of vibrations are left out.", "Only the neutral solute was calculated. The host's bands only touch or overlap slightly, so the real crystal may have a gap, and a charged solute may then cost less."]}, "run_times": {"this_property": ["Choice of a supercell: 2 s on 16 vCPUs (AMD EPYC).", "r²SCAN single point, 8 runs (spin-polarised): from 40 s (13 atoms, 864 k-points) to 7.4 min (52 atoms, 6×6×6 k-mesh) on 16 vCPUs (AMD EPYC), summing to 29 min.", "r²SCAN relaxation in a fixed cell, 15 runs (52 atoms, 3×3×3 k-mesh, spin-polarised): from 64 s (4 steps) to 12 min (18 steps) on 16 vCPUs (AMD EPYC), summing to 44 min.", "Together these used 19 vCPU-hours.", "Its runs, timed or not, include those on the perfect crystal, but not any shared ones behind its elements' energies and its competing phases."]}}